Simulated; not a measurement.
{"formula": "Cu3Ag", "space_group": "I4/mmm", "property": "electric field gradients and quadrupole couplings", "method": {"name": "r²SCAN", "program": "dft", "known_error": "In our tests on 74 crystals, 83 quadrupole couplings of various elements lay typically 10% from the measured ones, and within 25% four times in five, though small ones can be far off."}, "notes": ["The gradients are for atoms at rest. Vzz is the tensor's principal value of largest size. A coupling is the size of eQVzz/h, for the isotope's tabulated quadrupole moment Q (Stone, IAEA, INDC(NDS)-0833, 2021). A site's number counts its element's sites in the structure's order."], "caution": "Some of these results are doubtful; see the notes after them.", "structure": {"cell": {"a": 3.722, "c": 7.471}, "sites": [["Cu", "2a", 0, 0, 0], ["Cu", "4d", 0, 0.5, 0.25], ["Ag", "2b", 0, 0, 0.5]], "relaxed_in": "r²SCAN", "starting_structure": "a calculated one from the Open Quantum Materials Database"}, "values": {"sites": {"Cu1": {"Vzz_1e21_V_per_m2": 0.65, "asymmetry": 0.0, "Vzz_axis": "along c", "isotope": "63Cu", "quadrupole_coupling_size_MHz": 3.47, "highest_NQR_line_MHz": 1.73}, "Cu2": {"Vzz_1e21_V_per_m2": -0.27, "asymmetry": 0.0, "Vzz_axis": "along c", "isotope": "63Cu", "quadrupole_coupling_size_MHz": 1.44, "highest_NQR_line_MHz": 0.721}, "Ag": {"Vzz_1e21_V_per_m2": null}}}, "ground_state": {"method": "r²SCAN", "program": "dft", "energy_above_hull_meV_per_atom": 102, "magnetic_order": "none"}, "notes_on_the_results": {"notes": ["In 10²¹ V/m², Vzz comes out as −0.15 (asymmetry 0.00) at Ag. That isn't given as a value, since it changes much with the k-points.", "By Löwdin's projections, Cu1's d orbitals hold 9.82 electrons, and dxy + dx²−y² − (dxz + dyz)/2 − dz² is 0.00, with z along the axis of Vzz; Cu2's d orbitals hold 9.82 electrons, and dxy + dx²−y² − (dxz + dyz)/2 − dz² is 0.00, with z along the axis of Vzz. These counts move charge from anions to cations, so they compare only between sites with like neighbours, and to about 0.03 electron. A positive imbalance makes Vzz more positive, but uneven p orbitals, which aren't counted, often outweigh it.", "The remaining notes are on the crystal's structure and ground state.", "Another structure of this formula, one from OQMD in space group P4/nmm, lies 44 meV per atom below the crystal."]}, "run_times": {"this_property": ["r²SCAN single point with electric field gradients (4 atoms, 21,296 k-points): 14 s on 16 vCPUs (AMD EPYC).", "r²SCAN single point with electric field gradients (4 atoms, 7,776 k-points): 55 s on 4 vCPUs (Intel Xeon).", "r²SCAN single point (4 atoms, 3,888 k-points): 35 s on 4 vCPUs (Intel Xeon).", "Together these used 9.7 vCPU-minutes."]}}